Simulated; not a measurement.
{"property": "core-level binding energies and their shifts (XPS)", "surface": "bare monoclinic ZrO₂(-111)", "species": "SiH2(NEt2)2 (bis(diethylamino)silane), adsorbed whole. Its Si is bonded to 1 O of the surface; 1 of its N is bonded to 1 Zr of the surface; 2 of its H are each bonded to 1 Zr of the surface.", "structure_from": "r²SCAN+rVV10 in our DFT code relaxed it, after a search with a learned potential. It's the lowest structure found in which the adsorbate stays whole, and its reactions, which may lead lower, weren't searched for. In that functional it lies at -2.03 eV from the clean slab and the free adsorbate.", "series": ["Core levels after adsorption of the disubstituted silanes, SiH2X2, on bare monoclinic ZrO₂(-111), changing the group X", "Core levels after adsorption of SiH2(NEt2)2 on bare oxides, changing the oxide", "Core levels after adsorption of SiH2(NEt2)2 on monoclinic ZrO₂(-111), changing how the surface is ended"], "slab": "The slab was cut from the bulk crystal, with 3 trilayers, of which the lowest is held. Its back is bare and relaxed. Here its cell has 72 O, 36 Zr, Si, 22 H, 8 C and 2 N in all, on 1.33 nm², which makes 0.75 of the added species per nm².", "definition": "A binding energy is the energy that takes one electron out of that atom's core shell, with the other electrons relaxed and the nuclei held, as in the main line of an X-ray photoelectron spectrum (XPS). It counts from the clean face's vacuum level, with the substrate's own lines held where they are on the clean face, as spectra are aligned in practice. A measured spectrum counts from the sample's Fermi level, and so lies several eV lower, so it's the distances between the lines here, the substrate's included, that compare with one. A shift is this line less the other, so that a positive one is a higher binding energy. Its initial-state part is the change in the depth of the shell's Kohn–Sham level without a hole, and its final-state part is the rest, which is negative where the hole is better screened. Satellites, multiplets and vibrations are left out.", "method": "Plane-wave PAW DFT in VASP 6.6.1, in r²SCAN, HSE06 and PBEsol, all on that one structure, with a cutoff of 450 eV, real-space projectors, Gaussian smearing of 0.05 eV, the Γ point, and the Coulomb kernel cut off across the vacuum. The PAW files are O, Zr_sv, Si_GW, H, C and N_GW. Each energy is the difference of two self-consistent total energies, with and without the hole (ΔSCF). The hole is spherical and has no spin, and the rest of the core is frozen. The runs have no spin. The electron leaves the slab. Our own classical correction turns the thin slab, with a hole in every cell, into a thick solid with one hole. It treats the hole as a charge in a layered dielectric (after Komsa and Pasquarello, Phys. Rev. Lett. 110, 095505, 2013), whose permittivity is the slab's own answer to a field in r²SCAN. With a hole the bands' fillings are held, with few or no empty bands, so VASP's warnings of too few bands and of their order are expected. The energy is minimised until a step gains under 3 meV, or for at most 16 steps (twice, if those still gain over 30), in PBEsol from the ground state's orbitals, and then in each other functional from the last one's. That aims at the state which grows out of the ground state, though where the hole pulls an empty level down, electrons can drift into it. Charges are Bader's, from critic2, and count the hole's own. They're only a rough guide to a shift, since a hole makes its atom's basin swell, and the border between two atoms of one element moves easily. So a species' gain of Bader electrons overstates what the hole draws from the slab, most of all where its atom is bonded to the surface. A bond here is a distance within about 0.4 Å of the sum of two covalent radii.", "scale": "The calculation gives only differences, so each functional is made to match one measured line of each element, which no shift depends on: Si 2p3/2 at 107.1 eV in SiH4 gas (our estimate from the 107.3 eV that Ozaki et al., 2016 give for Si 2p, which we take for the doublet's centre); N 1s at 405.52 eV in NH3 gas (as given by Jana and Herbert, 2023); C 1s at 290.84 eV in CH4 gas (as given by Wang and Chong, 2025); Zr 3d5/2 at 178.8 eV from the Fermi level in zirconium (as given by the X-Ray Data Booklet), with HSE06 made to match r²SCAN on ZrCl4 gas instead; O 1s at 539.9 eV in H2O gas (as given by Ozaki et al., 2016). ", "known_errors": "Our lab check was on OH, water and small molecules on oxides, half of them on TiO₂. r²SCAN missed 14 measured shifts between two lines of one element in one sample by 0.30 eV on average, or 11% of their mean size (HSE06 by 0.31 eV and PBEsol by 0.29 eV), and by 1.1 at most, and had the right sign in 14 of the 14 of 0.2 eV or more. It missed 4 distances between lines of unlike elements by 0.34 eV on average, or 0.16% (HSE06 by 0.26 eV and PBEsol by 0.53 eV), and by 0.5 at most. That met our own marks. It had no case like this one, with such a species on this sort of substrate, so these values' errors may be larger. A transition metal's own line in a compound is less sure: r²SCAN missed 6 measured shifts of Ti, Cr, Fe and Co between gases by 0.45 eV on average, or 18% (HSE06 by 0.30 eV). The scale of Zr is set in a metallic crystal, and carries over to other materials less well. On such scales r²SCAN's binding energies of gases were off from measurements by -0.1 to +0.1 eV for Sn, -1.2 to -0.3 eV for Ti, -1.1 to -0.3 eV for Cr, +0.3 to +0.4 eV for Fe and +0.2 to +0.9 eV for Co (at most 0.3%), and no other element was tested. A distance between such a line and another element's has that error too, and shifts between like compounds should be surer. On the molecules by which we chose the PAW files, r²SCAN's shifts differed on average from those of all-electron PySCF, whose whole core relaxes, by 0.18 eV for Si (7%; 6 molecules; 0.11 eV in the final-state part alone), 0.04 eV for N (1%; 8 molecules; 0.02 eV in the final-state part alone), 0.05 eV for C (1%; 10 molecules; 0.03 eV in the final-state part alone), 0.05 eV for Zr (2%; 4 molecules; 0.05 eV in the final-state part alone) and 0.03 eV for O (2%; 8 molecules; 0.05 eV in the final-state part alone). In tests on a few insulators and semiconductors, a line moved by 0.03 eV on average and 0.16 at most with the holes twice as far apart, at the same coverage (21 holes, in PBEsol); by 0.03 eV on average and 0.10 at most with a thicker slab (9 holes, in PBEsol); by 0.01 eV on average and 0.08 at most with a finer k-mesh (15 holes, in PBEsol); by 0.03 eV on average and 0.13 at most with a cutoff of 600 eV and exact projectors (9 holes, in r²SCAN). Between our thin slabs of one compound, the distance of the substrate's own lines from each other varies by up to about 0.4 eV (0.7 in SrTiO₃). No shift of a surface species from a free molecule was checked against measurements, and such a one also has the error of the face's vacuum level. The lines are for this coverage, and include the field of the species in the other cells. In three PBEsol tests outside metals, a quarter of the coverage moved a line by 0.14 to 0.37 eV, or 14 to 27% of the species' change to the vacuum level. A line also depends on its structure: bonds 0.02 Å shorter moved one molecule's Hf 4f by 0.22 eV.", "substrate": {"about": "Its own lines are of a hole on one atom near the clean slab's middle, which is only 4 Å under its outermost atoms, moved by their initial-state shifts to the mean of that element's atoms there.", "binding_energy_eV": {"Zr 3d5/2": {"r²SCAN": 186.73, "HSE06": 186.76, "PBEsol": 186.43}, "O 1s": {"r²SCAN": 535.15, "HSE06": 535.18, "PBEsol": 535.34}}, "standard_deviation_of_those_atoms'_levels_in_r²SCAN_eV": {"Zr": 0.09, "O": 0.29}, "electronic_permittivity_in_the_slab's_middle_in_r²SCAN": 4.9, "change_of_the_vacuum_level_from_the_clean_face's_in_r²SCAN_eV": -0.54}, "lines": [{"line": "Si 2p3/2", "atom": "Si1", "which_is": "Si in SiH2(NEt2)2, bonded to 2 H and 2 N, and to O of the surface", "atoms_like_it_with_itself": 1, "bond_lengths_ang": {"H": [1.57, 1.6], "N": [1.73, 1.84], "surface O": [1.72]}, "height_over_the_clean_face's_outermost_heavy_atom_ang": 1.1, "binding_energy_eV": {"r²SCAN": 106.03, "HSE06": 106.15, "PBEsol": 105.92}, "shifts": [{"from": "free SiH2(NEt2)2's Si bonded to 2 H and 2 N", "eV": {"r²SCAN": -0.09, "HSE06": -0.01, "PBEsol": -0.14}, "initial-state_part_in_r²SCAN_eV": 1.39, "final-state_part_in_r²SCAN_eV": -1.48}], "in_r²SCAN": {"bader_charge_without_and_with_the_hole_e": [2.96, 2.57], "species'_gain_of_bader_electrons_with_the_hole": 0.32, "correction_for_the_hole's_images_already_included_eV": 2.58}}, {"line": "N 1s", "atom": "N2", "which_is": "N in SiH2(NEt2)2, bonded to 2 C and Si, and to Zr of the surface", "atoms_like_it_with_itself": 1, "bond_lengths_ang": {"C": [1.49, 1.5], "Si": [1.84], "surface Zr": [2.5]}, "height_over_the_clean_face's_outermost_heavy_atom_ang": 1.2, "binding_energy_eV": {"r²SCAN": 403.56, "HSE06": 403.68, "PBEsol": 403.71}, "shifts": [{"from": "free SiH2(NEt2)2's N bonded to 2 C and Si", "eV": {"r²SCAN": 0.01, "HSE06": 0.09, "PBEsol": -0.01}, "initial-state_part_in_r²SCAN_eV": 1.49, "final-state_part_in_r²SCAN_eV": -1.48}], "in_r²SCAN": {"bader_charge_without_and_with_the_hole_e": [-1.48, -1.31], "species'_gain_of_bader_electrons_with_the_hole": 0.21, "correction_for_the_hole's_images_already_included_eV": 2.59}}, {"line": "C 1s", "atom": "C3", "which_is": "C in SiH2(NEt2)2, bonded to 2 H, N and C", "atoms_like_it_with_itself": 4, "bond_lengths_ang": {"H": [1.09, 1.1], "N": [1.46], "C": [1.53]}, "height_over_the_clean_face's_outermost_heavy_atom_ang": 2.8, "binding_energy_eV": {"r²SCAN": 290.54, "HSE06": 290.6, "PBEsol": 290.55}, "shifts": [{"from": "free SiH2(NEt2)2's C bonded to 2 H, N and C", "eV": {"r²SCAN": -0.62, "HSE06": -0.6, "PBEsol": -0.63}, "initial-state_part_in_r²SCAN_eV": 0.4, "final-state_part_in_r²SCAN_eV": -1.02}], "in_r²SCAN": {"bader_charge_without_and_with_the_hole_e": [0.39, -0.74], "species'_gain_of_bader_electrons_with_the_hole": 0.13, "range_of_the_like_atoms'_initial-state_shifts_from_this_one_eV": [-0.17, 0.3], "correction_for_the_hole's_images_already_included_eV": 2.8}}, {"line": "N 1s", "atom": "N4", "which_is": "N in SiH2(NEt2)2, bonded to 2 C and Si", "atoms_like_it_with_itself": 1, "bond_lengths_ang": {"C": [1.46, 1.46], "Si": [1.73]}, "height_over_the_clean_face's_outermost_heavy_atom_ang": 2.4, "binding_energy_eV": {"r²SCAN": 403.05, "HSE06": 403.1, "PBEsol": 403.22}, "shifts": [{"from": "free SiH2(NEt2)2's N bonded to 2 C and Si", "eV": {"r²SCAN": -0.47, "HSE06": -0.46, "PBEsol": -0.48}, "initial-state_part_in_r²SCAN_eV": 0.72, "final-state_part_in_r²SCAN_eV": -1.19}], "in_r²SCAN": {"bader_charge_without_and_with_the_hole_e": [-1.54, -1.32], "species'_gain_of_bader_electrons_with_the_hole": 0.16, "correction_for_the_hole's_images_already_included_eV": 2.74}}, {"line": "C 1s", "atom": "C5", "which_is": "C in SiH2(NEt2)2, bonded to 3 H and C", "atoms_like_it_with_itself": 4, "bond_lengths_ang": {"H": [1.09, 1.09, 1.09], "C": [1.53]}, "height_over_the_clean_face's_outermost_heavy_atom_ang": 2.5, "binding_energy_eV": {"r²SCAN": 289.75, "HSE06": 289.78, "PBEsol": 289.74}, "shifts": [{"from": "free SiH2(NEt2)2's C bonded to 3 H and C", "eV": {"r²SCAN": -0.45, "HSE06": -0.43, "PBEsol": -0.48}, "initial-state_part_in_r²SCAN_eV": 0.54, "final-state_part_in_r²SCAN_eV": -0.99}], "in_r²SCAN": {"bader_charge_without_and_with_the_hole_e": [0.0, -1.11], "species'_gain_of_bader_electrons_with_the_hole": 0.1, "range_of_the_like_atoms'_initial-state_shifts_from_this_one_eV": [-0.04, 0.19], "correction_for_the_hole's_images_already_included_eV": 2.77}}, {"line": "Zr 3d5/2", "atom": "Zr6", "which_is": "surface Zr bonded to 6 O, and to N of the species", "atoms_like_it_with_itself": 1, "bond_lengths_ang": {"O": [2.03, 2.13, 2.13, 2.14, 2.21, 2.32], "species N": [2.5]}, "height_over_the_clean_face's_outermost_heavy_atom_ang": -1.3, "binding_energy_eV": {"r²SCAN": 186.88, "HSE06": 186.96, "PBEsol": 186.54}, "shifts": [{"from": "the substrate's own line", "eV": {"r²SCAN": 0.15, "HSE06": 0.2, "PBEsol": 0.12}, "initial-state_part_in_r²SCAN_eV": 0.19, "final-state_part_in_r²SCAN_eV": -0.04}], "in_r²SCAN": {"bader_charge_without_and_with_the_hole_e": [2.64, 2.65], "correction_for_the_hole's_images_already_included_eV": 2.34}}, {"line": "O 1s", "atom": "O7", "which_is": "surface O bonded to 3 Zr, and to Si of the species", "atoms_like_it_with_itself": 1, "bond_lengths_ang": {"Zr": [2.24, 2.3, 2.32], "species Si": [1.72]}, "height_over_the_clean_face's_outermost_heavy_atom_ang": -0.7, "binding_energy_eV": {"r²SCAN": 535.78, "HSE06": 535.81, "PBEsol": 535.9}, "shifts": [{"from": "the substrate's own line", "eV": {"r²SCAN": 0.63, "HSE06": 0.64, "PBEsol": 0.56}, "initial-state_part_in_r²SCAN_eV": 0.22, "final-state_part_in_r²SCAN_eV": 0.41}], "in_r²SCAN": {"bader_charge_without_and_with_the_hole_e": [-1.51, -0.92], "correction_for_the_hole's_images_already_included_eV": 2.42}}, {"line": "Zr 3d5/2", "atom": "Zr8", "which_is": "surface Zr bonded to 6 O and H", "atoms_like_it_with_itself": 1, "bond_lengths_ang": {"O": [2.01, 2.04, 2.06, 2.25, 2.29, 2.3], "H": [2.12]}, "height_over_the_clean_face's_outermost_heavy_atom_ang": -0.9, "binding_energy_eV": {"r²SCAN": 186.42, "HSE06": 186.44, "PBEsol": 186.11}, "shifts": [{"from": "the substrate's own line", "eV": {"r²SCAN": -0.31, "HSE06": -0.32, "PBEsol": -0.31}, "initial-state_part_in_r²SCAN_eV": -0.36, "final-state_part_in_r²SCAN_eV": 0.05}], "in_r²SCAN": {"bader_charge_without_and_with_the_hole_e": [2.6, 2.64], "correction_for_the_hole's_images_already_included_eV": 2.35}}, {"line": "Zr 3d5/2", "atom": "Zr9", "which_is": "surface Zr bonded to 6 O and H", "atoms_like_it_with_itself": 1, "bond_lengths_ang": {"O": [2.03, 2.09, 2.11, 2.12, 2.24, 2.26], "H": [2.27]}, "height_over_the_clean_face's_outermost_heavy_atom_ang": -1.1, "binding_energy_eV": {"r²SCAN": 186.79, "HSE06": 186.85, "PBEsol": 186.46}, "shifts": [{"from": "the substrate's own line", "eV": {"r²SCAN": 0.06, "HSE06": 0.09, "PBEsol": 0.04}, "initial-state_part_in_r²SCAN_eV": 0.06, "final-state_part_in_r²SCAN_eV": 0.0}], "in_r²SCAN": {"bader_charge_without_and_with_the_hole_e": [2.62, 2.65], "correction_for_the_hole's_images_already_included_eV": 2.33}}], "agreement_of_the_functionals": {"shifts_whose_sign_they_agree_on": 6, "shifts_whose_sign_they_disagree_on": 0, "other_shifts_within_0.1_eV_of_zero_in_one_or_more": 3, "their_mean_span": "0.06 eV, or 20% of the shifts' mean size"}, "clean_face's_top_atoms'_binding_energies_in_r²SCAN_eV": ["O bonded to 2 Zr, 0.0 Å deep: 534.21", "Zr bonded to 6 O, 1.4 Å deep: 186.75", "O bonded to 3 Zr, 0.4 Å deep: 534.88", "Zr bonded to 7 O, 1.4 Å deep: 186.50", "O bonded to 4 Zr, 2.1 Å deep: 535.05", "O bonded to 3 Zr, 0.9 Å deep: 534.73", "O bonded to 3 Zr, 2.5 Å deep: 534.99"], "structure": {"about": "In Å, with z along the outward normal. The atoms with lines are numbered, and the rest of the species and the slab's nearest atoms follow.", "cell_ang": [[11.97, 0.0, 0.0], [-4.981, 11.115, 0.0], [0.0, 0.0, 24.0]], "atoms": ["Si1 0.00 0.00 0.00", "N2 -1.79 0.39 0.12", "C3 1.51 -1.56 1.76", "N4 1.10 -0.23 1.31", "C5 2.95 -1.92 1.40", "Zr6 -2.05 0.44 -2.36", "O7 0.13 0.00 -1.71", "Zr8 1.16 2.04 -1.94", "Zr9 0.49 -2.16 -2.17", "H 0.33 1.56 -0.05", "H -0.22 -1.56 -0.10", "C 1.85 0.88 3.42", "C 1.89 0.85 1.90", "H 0.82 0.88 3.79", "H 2.37 0.03 3.87", "H 2.34 1.79 3.78", "H 1.52 1.79 1.51", "H 2.93 0.78 1.55", "H 1.38 -1.64 2.85", "H 0.84 -2.30 1.32", "H 3.68 -1.32 1.94", "H 3.11 -1.74 0.33", "H 3.15 -2.97 1.62", "C -1.72 2.00 2.09", "C -2.10 1.76 0.64", "C -2.51 -0.66 0.91", "C -3.97 -0.38 1.20", "H -0.64 1.88 2.24", "H -2.22 1.32 2.78", "H -1.99 3.02 2.37", "H -3.16 1.95 0.49", "H -1.57 2.49 0.03", "H -2.44 -1.59 0.35", "H -1.98 -0.81 1.86", "H -4.52 -0.12 0.29", "H -4.42 -1.29 1.61", "H -4.12 0.42 1.92", "O 2.70 1.10 -1.09", "O 0.50 -2.44 -4.18", "O -3.98 -0.12 -2.12", "O 2.05 1.18 -3.56", "O 2.42 3.67 -1.95", "O -0.74 -3.72 -1.52", "O 1.73 -3.86 -1.96", "O 2.51 -1.50 -2.17", "O -0.80 1.99 -3.12", "O -3.19 2.23 -2.25", "O -1.55 -1.56 -2.91", "O -2.40 0.33 -4.54", "O -3.72 -2.68 -1.08", "O -0.04 3.90 -1.53", "O -6.39 0.11 -1.51", "O -3.02 4.69 -1.06", "Zr -1.92 3.90 -2.51", "Zr -5.25 -1.80 -1.99", "Zr -5.21 1.65 -2.26", "Zr 3.70 0.20 -2.51", "Zr 3.64 -3.28 -2.50", "Zr -2.61 -3.51 -2.50", "Zr 1.14 5.42 -2.23", "Zr 0.41 -5.56 -1.95"]}, "run_times": ["the ground state of a slab in VASP, in PBEsol and then r²SCAN and then HSE06, with its answer to a field (141 atoms): 3,689 s on 16 vCPUs (AMD EPYC).", "a core hole of a slab in VASP, in PBEsol and then r²SCAN and then HSE06, 9 runs (141 atoms): 1,876 to 3,277 s each on 16 vCPUs (AMD EPYC, Intel Xeon)."]}